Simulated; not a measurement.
{"formula": "GaCr5Se8", "space_group": "C2/m", "property": "relaxed structure and formation energy", "method": {"name": "r²SCAN", "program": "dft", "known_error": "On compounds other than oxides and halides in our tests, it missed measured formation enthalpies by 0.06 eV per atom and volumes by 1.6% on average. Its competing phases and elements may have used any of our builds. Put on one zero, their energies agreed within 0.13 meV per atom in nine of ten, but about one magnetic run in fifty ended in another state."}, "notes": ["A learned potential took the relaxation's first steps, and DFT finished it. No distortion of lower symmetry was looked for, except any that an order of spins or orbitals brings, so the crystal may be unstable against one.", "The hull is built from a list of measured and predicted phases of these elements, in the same method. Most of those were relaxed by a learned potential and then loosely by DFT, which in a few left the potential's cell as it was.", "In our tests the cohesive energies of 22 transition metals missed by 0.4 eV per atom on average, and a compound carries its elements' errors in proportion.", "A label such as Cr1 counts that element's sites, in the structure's order.", "r²SCAN can choose the wrong magnetic order, or give one to a crystal that really has none."], "caution": "Some of these results are doubtful; see the notes after them.", "structure": {"cell": {"a": 19.004, "b": 3.655, "c": 8.99, "beta": 105.99}, "sites": [["Ga", "2a", 0, 0, 0], ["Cr", "2d", 0, 0.5, 0.5], ["Cr", "4i", 0.1564, 0, 0.4683], ["Cr", "4i", 0.2043, 0, 0.8341], ["Se", "4i", 0.0769, 0, 0.6493], ["Se", "4i", 0.2628, 0, 0.3461], ["Se", "4i", 0.3305, 0, 0.0107], ["Se", "4i", 0.42, 0, 0.6868]], "relaxed_in": "r²SCAN", "before_relaxation": {"source": "a guess, made by putting other elements into another crystal's structure, and relaxing or resizing it with learned potentials", "space_group": "C2/m", "cell": {"a": 18.875, "b": 3.669, "c": 8.967, "beta": 104.82}, "sites": [["Ga", "2a", 0, 0, 0], ["Cr", "2d", 0, 0.5, 0.5], ["Cr", "4i", 0.1571, 0, 0.471], ["Cr", "4i", 0.2036, 0, 0.8345], ["Se", "4i", 0.0753, 0, 0.6527], ["Se", "4i", 0.2634, 0, 0.3456], ["Se", "4i", 0.3303, 0, 0.0082], ["Se", "4i", 0.4171, 0, 0.6839]]}}, "values": {"formation_energy_eV_per_atom": -0.742, "energy_above_hull_meV_per_atom": 69, "cohesive_energy_eV_per_atom": 3.63, "band_gap_eV": 0.37, "gap_is_direct": false, "least_direct_gap_eV": 0.55, "density_g_per_cm3": 5.32, "volume_Å3_per_atom": 21.44, "magnetic_order": "ferromagnetic", "kind_of_order_is_decided_in_this_method": true, "net_moment_μB_per_formula_unit": 15.0, "dimensions_of_bonding": 3, "is_polar": false, "nearest_neighbours_Å": {"Cr–Se": 2.49, "Ga–Se": 3.35}, "neighbours": {"Ga": "10 Se (4 at 3.35, 4 at 3.73 and 2 at 3.82 Å) and 2 Ga at 3.65 Å", "Cr1": "6 Se (4 at 2.49 and 2 at 2.56 Å) [CrSe₆ octahedron, angles 86 to 94°]", "Cr2 and Cr3": "6 Se at 2.49 to 2.66 Å [CrSe₆ octahedron, angles 83 to 100°]", "Se1": "4 Cr (2 at 2.49, 1 at 2.51 and 1 at 2.53 Å) and 1 Ga at 3.82 Å", "Se2": "5 Cr (1 at 2.55, 2 at 2.63 and 2 at 2.66 Å)", "Se3": "3 Cr (1 at 2.49 and 2 at 2.50 Å) and 2 Ga at 3.73 Å", "Se4": "3 Cr (2 at 2.51 and 1 at 2.56 Å) and 2 Ga at 3.35 Å"}, "shortest_distances_of_other_pairs_Å": {"Cr–Cr": 3.16}, "lowest_mixture_of_other_formulas": [{"formula": "Cr3Se4", "space_group": "C2/m", "share_of_atoms": 0.75, "formation_energy_eV_per_atom": -0.826, "structure_is_from": "the Materials Project"}, {"formula": "GaCrSe3", "space_group": "Pnma", "share_of_atoms": 0.179, "formation_energy_eV_per_atom": -0.795, "structure_is_from": "the Materials Project"}, {"formula": "GaSe", "space_group": "P6_3/mmc", "share_of_atoms": 0.071, "formation_energy_eV_per_atom": -0.693, "structure_is_from": "the Materials Project"}], "energy_above_that_mixture_meV_per_atom": 69}, "notes_on_the_results": {"notes": ["Through its 10 Se, Ga shares faces with 2 Ga and 2 Cr, edges with 6 Cr, and corners with 14 Cr. Through its 6 Se, Cr1 shares edges with 4 Ga and 6 Cr, and corners with 4 Cr (Cr–Se–Cr 132°). Through its 6 Se, Cr2 shares a face with 1 Cr, edges with 1 Ga and 6 Cr, and corners with 3 Ga and 4 Cr (Cr–Se–Cr 128 to 132°). Through its 6 Se, Cr3 shares faces with 1 Ga and 1 Cr, edges with 4 Cr, and corners with 4 Ga and 6 Cr (Cr–Se–Cr 128 to 132°).", "The formation energy is relative to α-Ga, antiferromagnetic bcc Cr and trigonal Se.", "Another structure of this formula, one from Alexandria in space group F-43m, lies 63 meV per atom below the crystal. That structure has a formation energy of −0.805 eV per atom and 21.3 Å³ per atom, and is listed with 14 atoms in its primitive cell. On its own mesh of k-points, that structure's gap is zero in r²SCAN (a full calculation may find another magnetic order, and a gap that differs by about 1 eV).", "The relaxed crystal is itself among the listed phases, one built by analogy with a form of TlCr₅Se₈.", "The gap depends on the magnetic order: on the k-points of the final runs in r²SCAN, an order with opposed spins at +5.5 meV per Cr has a gap about 0.3 eV wider than the given order's.", "The band gap is indirect, from a point near k = (0.62, 0, 0.27) to a point near k = (0.93, 0.45, −0.46). Both edges of the gap belong to the majority spin. The least direct gap within one spin lies at a point near k = (0, 0.15, 0). Here k is in the reciprocal axes of the conventional cell.", "Without a U, the gap in r²SCAN of a compound with moments on an open d shell can be several times too narrow."]}, "run_times": {"relaxation_and_ground_state": ["The learned potential PET-OMat, first guess at the structure, which DFT may not use (14 atoms): 13 s on 4 vCPUs (AMD EPYC).", "r²SCAN single point, 9 runs (14 atoms): from 26 s (60 k-points, light settings) to 50 s (60 k-points, spin-polarised, light settings) on 4 vCPUs (Intel Xeon), summing to 5.6 min.", "r²SCAN single point, 26 runs (spin-polarised): from 6 s (28 atoms, 30 k-points, light settings) to 71 s (56 atoms, 24 k-points, light settings) on 16 vCPUs, summing to 6.0 min.", "r²SCAN relaxation, 4 runs (spin-polarised): from 15 s (14 atoms, 150 k-points, 2 steps) to 35 s (14 atoms, 80 k-points, 7 steps) on 16 vCPUs, summing to 1.8 min.", "r²SCAN single point with band energies, 3 runs (14 atoms, 150 k-points, spin-polarised): from 19 s (bands at 41 k-points) to 47 s (bands at 70 k-points) on 16 vCPUs, summing to 1.7 min.", "Together these used 2.9 vCPU-hours."]}}